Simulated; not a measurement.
{"formula": "SrMgPt2Al2", "space_group": "P-3m1", "property": "optical response and colour of a metal", "method": {"name": "r²SCAN", "program": "dft", "known_error": "In our tests on 21 metals, its reflectance near 633 nm missed the measured one by 4 percentage points in the median, but by 19 to 28 in copper, TiN and AuAl₂, and in an earlier test by 38 in VN."}, "notes": ["The spectrum is that of independent particles, without local fields or spin–orbit coupling. The free electrons' damping isn't calculated, but taken as 0.1 eV. The transitions between bands are smeared by 0.1 eV, and their lifetimes, which would smooth peaks and dips, are left out.", "A reflectance is a flat surface's at normal incidence, and the colour is that of its mirror reflection in daylight. They and ε are means over polarisations. The film is free-standing and has that mean ε, and the sunlight is AM1.5G. The sphere is far smaller than the wavelength, and a value for a range is a mean over photon energy. The dip is the lowest clear local minimum from 390 to 750 nm, and its place is only rough.", "The lowest plasmon is taken as the first energy at which ε₁ rises through zero with an ε₂ under 2, or under 5 if that zero is sharp. The strongest peak of energy loss can lie far higher."], "values": {"unscreened_plasma_energy_of_free_electrons_eV": 5.79, "least_unscreened_plasma_energy_over_polarisations_eV": 2.86, "polarisation_of_plasmon_and_onset": "across c", "lowest_plasmon_eV": 2.72, "interband_onset_eV": null, "width_of_clear_window_above_plasmon_eV": 0.0, "reflectance_percent": {"450 nm": 32, "550 nm": 67, "633 nm": 59, "650 nm": 59}, "permittivity_at_633_nm": {"ε1": -4.2, "ε2": 15}, "dip_in_reflectance": {"wavelength_nm": 450, "reflectance_percent": 32}, "interband_ε2": {"0.5 eV": 26, "0.75 eV": 34, "1 eV": 18, "1.25 eV": 9.6, "1.5 eV": 9.4, "2 eV": 14, "3 eV": 13, "5 eV": 4.9}, "plasmonic_quality_−ε1/ε2_at_633_nm": 0.28, "colour_CIELAB": {"L*": 84, "a*": -12, "b*": 26, "C*": 29}, "sunlight_absorbed_by_an_opaque_piece_percent": 35, "daylight_through_a_10_nm_film_percent": 39, "width_of_hyperbolic_range_eV": 0.63, "absorption_of_a_small_sphere_in_water_um2_per_um3": {"400 to 700 nm": 26, "700 to 1350 nm": 3.2}, "mean_interband_ε2_from_800_to_2500_nm": 19}, "structure": {"cell": {"a": 4.393, "c": 7.331}, "sites": [["Sr", "1a", 0, 0, 0], ["Mg", "1b", 0, 0, 0.5], ["Pt", "2d", "1/3", "2/3", 0.317], ["Al", "2d", "1/3", "2/3", 0.6741]], "relaxed_in": "r²SCAN", "starting_structure": "a calculated one from the Alexandria database"}, "ground_state": {"method": "r²SCAN", "program": "dft", "energy_above_hull_meV_per_atom": 0, "magnetic_order": "none"}, "notes_on_the_results": {"notes": ["The free electrons' plasma energy is 5.79 eV (6.8 across c and 2.9 along c). The plasmon is given for light polarised across c, where the crystal conducts best. With the transitions between bands, the lowest plasmon lies at 2.72 eV, where that polarisation's ε₁ rises through zero and ε₂, with the free electrons' part, is 3.7. With such a loss a zero counts only if its width is under a fifth of its energy, and this one's width is 0.38 eV. By axis, the lowest plasmons are: 2.72 eV across c and none under 8 eV (a zero at 0.65 eV is too damped) along c.", "Up to 8 eV, the mean ε₂ of the transitions between bands has local peaks of 14 at 2.0 eV and 13 at 3.1 eV. For light polarised across c, the ε₂ of the transitions between bands is already over 1 at 0.3 eV, the lowest energy that is looked at, so no onset is given. It is over 1 at the plasmon, so no clear window, in which it would stay under 1, opens there.", "At 633 nm, by axis, ε is −8.3 + 12i across c and 3.9 + 21i along c. Depending on the polarisation, it reflects 63% across c and 52% along c, a contrast of 11 points.", "Between 0.5 and 5 eV, a small sphere of it in water absorbs with its most prominent peak at 2.56 eV, where its cross-section for each volume is 65 μm² per μm³ and ε is −3.3 + 3.1i for the polarisation that absorbs most. By 5 eV that cross-section has risen further, to 81. The sphere's plasmon needs ε₁ near −3.5 and a small ε₂.", "From 0.92 eV to 1.55 eV the crystal is hyperbolic: ε₁ is negative for one polarisation and positive for another, and in both larger in size than ε₂. The loss matters least at 1.28 eV, where ε is −35 + 11i across c and 18 + 10i along c. Its lower end is set by the positive ε₁, and just beyond it ε is 8.8 + 8.8i along c. Its upper end is set by the positive ε₁, and just beyond it ε is 21 + 22i along c."]}, "run_times": {"this_property": ["r²SCAN single point with independent-particle optics (6 atoms, 576 k-points, 51 empty bands, k·p interpolation between the k-points): 18 min on 4 vCPUs (AMD EPYC)."]}}